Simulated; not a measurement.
{"fragment": "WO2Cl2", "formula": "WO2Cl2", "face": "W(110)", "about": "Part of a network of reactions for the thermal atomic layer deposition of W on itself. The slab was cut from the crystal at rev-vdW-DF2's lattice (a = 3.172 Å), and is 6.7 Å thick, with its lowest 50% of atoms held. In rev-vdW-DF2's tests of this slab with Cl, CO and an adatom, a finer k-mesh than the energies' moved an energy of adsorption by up to 0.04 eV (2.1%), a wider cell (where the site was the same) by 0.010 eV (0.5%), and more held layers by 0.02 eV (0.8%), where the percentages are of those energies' mean size.", "method": "Plane-wave PAW DFT. rev-vdW-DF2 made the structures and vibrations, from starts that learned potentials proposed, and r²SCAN+rVV10, optB88-vdW and RPBE are single points on those structures. optB88-vdW is close kin to rev-vdW-DF2, so their agreement shows little, and RPBE has no dispersion, so it binds large fragments too weakly. A star marks what is adsorbed. Each fragment is alone in its cell on a clean face, where a film that grows is crowded and rough. Energies are electronic, with no zero-point energy unless they say so. The slab is W64, with its lowest 32 atoms held, in a cell of 1.14 nm² by 22.5 Å, with a dipole correction. Its k-mesh is 3×3 for structures and 3×3 for energies, which are extrapolated from a Gaussian smearing of 0.2 eV. Each energy had a search for lower electronic states. rev-vdW-DF2's also tested for a magnet, and the other methods have spin only where it found one. Free molecules and solids were relaxed in rev-vdW-DF2 too, in cells and meshes of their own, and each method has one cutoff for them and the slab. Atoms count as bonded within 1.22 times the sum of their covalent radii plus 0.1 Å, and hollows of different stacking aren't told apart. Wavenumbers are with the slab held still, so by the reduced mass the stretch of a bond to one of its atoms is too low, by up to about half where that atom is much the lighter.", "search": "The learned potential PET-MAD relaxed 112 starts, which were made by bringing the free molecule down onto the face, and as that could put its centre on the slab, 72 more that were docked. It then tried 96 changes to the lowest. Another learned potential relaxed 144 more starts. DFT relaxed 5 of the proposed structures.", "known_errors": ["Against 9 binding energies of H, O and small molecules on Ru, Rh and Ir, derived from measurements, the mean absolute error was 0.33 eV (29% of the mean size) in rev-vdW-DF2, 0.49 (43%) in r²SCAN+rVV10, 0.33 (29%) in optB88-vdW and 0.29 (25%) in RPBE. In rev-vdW-DF2, all of them were too strong. RPBE's error is mostly that of NH₃ and two alkanes, which it binds too weakly or not at all. In rev-vdW-DF2, 7 differences between them of over 0.2 eV (0.61 on average) were 25% off, and 100% had the right sign. So rev-vdW-DF2 missed our pass mark (0.2 eV and 25%, with differences under 50% off and 85% right in sign). Trends between faces are barely tested. No measured case had a halogen, a precursor or a large ligand, or was on Mo or a compound.", "In all 26 whole reactions that were checked against tabulated enthalpies (of metal halides, carbonyls and RuO₄), all four methods put the way from the gaseous precursor to the film too far uphill, by a mean 1.6 to 1.9 eV a molecule (47% to 57% of the mean size). Their spread doesn't show this error, and how it's shared among the steps is unknown.", "A random 75 early fragments were searched again, about three times as hard and from another seed. In rev-vdW-DF2 that found a state over 0.1 eV lower (3% of a mean formation energy) in 6 of them, by at most 0.8 eV. The larger ones among them had had about 50 to 65 starts on PET-MAD, where later ones have 112."], "first_starts_that_became_something_else_on_PET-MAD": {"WO2Cl* + Cl*": 36, "WOCl2* + O*": 4, "WO2* + 2 Cl*": 1}, "adsorption_energy_eV": {"reaction": "WO2Cl2(g) → WO2Cl2*", "rev-vdW-DF2": -4.1, "r²SCAN+rVV10": -4.62, "optB88-vdW": -4.08, "RPBE": -2.31, "range": "2.31 eV, 61% of their mean size (0.54 eV without RPBE)", "signs": "agree"}, "formation_energy_eV": {"reaction": "W(solid) + 2 HCl(g) + 2 H2O(g) → WO2Cl2* + 3 H2(g)", "rev-vdW-DF2": -4.88, "r²SCAN+rVV10": -5.18, "optB88-vdW": -5.23, "RPBE": -3.3, "range": "1.93 eV, 42% of their mean size (0.35 eV without RPBE)", "signs": "agree"}, "desorption": {"about": "Whole, by detailed balance with an ideal gas, assuming that every collision sticks with no barrier, on 15 sites a nm². It may react sooner. The adsorbate's atoms vibrate harmonically on a rigid slab, with imaginary modes and those under 50 cm⁻¹ raised to that, which understates the entropy of what is loosely bound.", "°C": [200, 300, 400], "rev-vdW-DF2_zero_point_change_on_adsorbing_eV": 0.0, "free_energy_of_adsorption_at_10_Pa_eV": {"rev-vdW-DF2": [-2.69, -2.41, -2.13], "r²SCAN+rVV10": [-3.22, -2.94, -2.66], "optB88-vdW": [-2.67, -2.39, -2.11], "RPBE": [-0.9, -0.62, -0.34]}, "log10_rate_constant_per_s": {"rev-vdW-DF2": [-25.0, -17.5, -12.3], "r²SCAN+rVV10": [-30.6, -22.2, -16.3], "optB88-vdW": [-24.8, -17.4, -12.2], "RPBE": [-5.9, -1.8, 1.1], "range": [24.7, 20.4, 17.4], "range_without_RPBE": [5.8, 4.8, 4.1]}}, "in_rev-vdW-DF2": {"bonded": "W to 3 W; Cl to 1 W; Cl to 2 W; O to 1 W (×2)", "bonds_to_the_slab_Å": {"W1–W(s)": [2.44, 2.95, 2.95], "Cl2–W(s)": [2.7], "Cl3–W(s)": [2.57, 2.65], "O4–W(s)": [2.01], "O5–W(s)": [1.98]}, "own_bonds_Å": {"W1–Cl2": 2.48, "W1–Cl3": 2.77, "W1–O4": 1.84, "W1–O5": 1.87}, "bader_charge_e": -1.71, "bader_charges_e": {"W1": 1.51, "Cl2": -0.6, "Cl3": -0.6, "O4": -1.01, "O5": -1.02}, "work_function_eV": {"clean": 5.02, "with_it": 4.97}, "d_band_centre_of_the_bonded_atoms_when_clean_eV": 0.0, "largest_move_of_a_slab_atom_Å": 0.23, "wavenumbers_cm-1": "59 71 82 119 136 146 181 203 213 253 264 428 468 635 676", "poses_and_their_eV_above_it_on_the_structures_mesh": [["W to 3 W; Cl to 1 W; Cl to 2 W; O to 1 W (×2)", 0.0], ["W to 4 W; Cl to 1 W; O to 2 W; O to 3 W", 0.13]], "structure_Å": "W1 0.00 0.00 2.14; Cl2 -0.96 2.23 2.65; Cl3 -2.66 -0.75 2.22; O4 1.77 0.52 2.16; O5 0.17 -1.86 2.17; W(s) 2.18 0.45 0.20; W(s) 0.30 -2.23 0.23; W(s) -0.63 0.43 -0.18; W(s) -1.54 3.00 0.13; W(s) -2.47 -2.20 0.02; W(s) -3.41 0.41 0.05"}, "doubts": ["Some of these results are doubtful; see the notes after them."], "notes_on_the_results": {"doubts": ["It has a pose 0.30 eV lower in rev-vdW-DF2 that counts as broken, though its W–Cl distance is only 3.27 Å, so its energy depends on where a bond is taken to end.", "In DFT 1 of its 5 starts didn't stay whole, and the lowest of those became WO2Cl* + Cl*, so this minimum may be a high and short-lived one, whose energy is no guide to how strongly the face binds it."]}, "run_times": ["a search for a fragment's poses with the learned potential PET-MAD (69 atoms): 701 s on 16 vCPUs (Intel Xeon).", "relaxations with a learned potential, and not DFT (69 atoms): 24 s on one shared H100.", "rev-vdW-DF2 relaxation of a slab, 6 runs (64 to 69 atoms): 78 to 654 s each on 16 vCPUs (AMD EPYC, Intel Xeon).", "rev-vdW-DF2 single point on a slab, with a search for lower electronic states, 3 runs (64 to 69 atoms): 35 to 337 s each on 16 vCPUs (AMD EPYC).", "r²SCAN+rVV10 single point on a slab, with a search for lower electronic states, 2 runs (64 to 69 atoms): 129 to 196 s each on 16 vCPUs (AMD EPYC, Intel Xeon).", "optB88-vdW single point on a slab, with a search for lower electronic states, 2 runs (64 to 69 atoms): 75 to 90 s each on 16 vCPUs (AMD EPYC, Intel Xeon).", "RPBE single point on a slab, with a search for lower electronic states, 2 runs (64 to 69 atoms): 36 to 49 s each on 16 vCPUs (AMD EPYC, Intel Xeon).", "rev-vdW-DF2 force constants of an adsorbate by finite differences in the DFT code (69 atoms): 1,107 s on 16 vCPUs (AMD EPYC)."]}